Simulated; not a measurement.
{"subject": "A step of wet etching: the Al–N bond of Al(OH)₂(H₂O)–NHAl(OH)₂(H₂O), attacked in water by acetic acid, with 3 further water molecules", "context": "The cluster is a free molecule that stands for one site of AlN, with no lattice to hold it. A metal starts with at most four neighbours here, fewer than it has in many solids, and so may react far more easily than its film. Its levels include its uptake of water, which is taken to be fast, so they aren't like for like with a nonmetal's. It can take up only the case's own few waters, which it shares with any second metal, so it may still have too few. The etchant is met in etchants and developers with acetic acid. Clusters and etchants are crossed systematically, so this needn't be a workable etch, and one step's rate isn't a film's etch rate.", "cluster_smiles": "[OH][Al]([OH])(<-[OH2])[NH:2][Al:1]([OH])([OH])<-[OH2]", "etchant_smiles": "[OH:3]C(C)=O", "numbered_atoms": "1 is the centre, 2 leaves it, and 3 or an atom like it attacks. Protons on N, O, S and halogens are free to move, so the names are of the starting forms.", "total_charge": 0, "method": {"search": "A learned potential (OrbMol-v2), with a correction for the solvent that we fitted to DFT, searched at random for the complexes, intermediates and saddles, with protons passing directly or by way of the other molecules. It kept only paths on which the named etchant breaks the named bond, though a water may bind the centre too, and which leave the cluster's other bonds whole. So an attack by another of the molecules, on another bond or on a capping group may be faster. It also left out structures with a further bridge to a metal, which can be much lower. Most of that search ran on a quicker network that we taught to copy the potential, which then refined the lowest. A second search tried more of the waters on each metal, and other ways of sharing them and their protons, at the minima and saddles of the likelier paths, and a third did so again at those that then seemed to decide the barrier. DFT converged those that seemed clearly lower, and ωB97M-V chose among them. B3LYP-D4 binds each of a metal's ligands about 10 kJ/mol more weakly than ωB97M-V. That, and its liking for H₃O⁺, were then allowed for in choosing those forms, the paths and the side wells. All structures are closed shells, so no path by way of radicals, or of the solid's own electrons and holes, was searched.", "structures_and_vibrations": "B3LYP-D4 in PySCF, in a C-PCM continuum of water with SMD's radii (but at least 2 Å for metals), then converged the lowest candidates, followed each saddle downhill to both its ends by relaxations in short steps, and gave the vibrations, by differences of its forces. Its basis is def2-SVP on H to F, and def2-TZVP on heavier atoms without the main groups' f functions, with diffuse functions on N, chalcogens and halogens. Every structure, vibration and energy here is from DFT or beyond. ", "energies": "Final energies are single points by PySCF, in the def2-TZVPD basis with density fitting, in SMD's continuum of water at 25 °C, with SMD18's radii for Br and I and at least 2 Å for each metal. Elements past Kr have def2's scalar-relativistic core potentials, and there is no other relativity, no spin–orbit coupling and no counterpoise correction. The second continuum is C-PCM, with 1.2 times the van der Waals radii (1.32 Å for H, and at least 2.4 Å for metals) and no surface tensions. The values in a vacuum are on the same structures. There most ions with two or more negative charges don't bind their last electrons, which only the basis holds in. CCSD(T) is a composite estimate of its basis limit in a vacuum, with ωB97M-V's solvation energy added: Hartree–Fock in quadruple zeta, MP2's correlation extrapolated from triple and quadruple zeta (both by PySCF), and Psi4's DLPNO-CCSD(T) less its local MP2 in triple zeta, with its normal cut-offs, but for a tight one on pairs and looser ones on triples. The bases are jun-cc-pV(n+d)Z for H, B to F and Al to Cl, cc-pwCVnZ for the d block, and aug-cc-pwCVnZ less its highest diffuse shell for the heavier p block, with core potentials from Cu on. The d block's outer cores and the heavier p block's d shells are correlated, and other cores are frozen. On 14 small reactions of ours, the local approximation was 0.014 eV (0.6% of their mean size) from canonical CCSD(T) on average, and at most 0.04 eV (3%), and bound every complex a little too weakly.", "charges_and_bond_orders": "Charges, Wiberg's bond orders (both in intrinsic atomic orbitals) and frontier levels are ωB97M-V's in SMD. Atoms are numbered by their lines in that point's own structure, and angles are in degrees.", "free_energies": "A free energy adds to each method's energy the zero-point and thermal terms of a rigid rotor and harmonic oscillator, with Grimme's free-rotor entropy for soft modes, at 1 mol/L. Each state is the lowest arrangement that was found for it, with no symmetry number or entropy of conformers, so values are for one bond. Changes of conformer and of hydrogen bonds, the moves of protons away from an intermediate's centre or within the reactants' and products' complexes, and a metal's uptake of water are all taken to be fast.", "barriers_and_rates": "The barrier is the largest rise in free energy along the path, from the separate reactants, their complex, or any intermediate that is reached before that rise's top. B3LYP-D4, with estimated thermal terms, judges which minima off the path are so reached. But where such a minimum seemed deep enough to raise the barrier, and its way in lay within about 30 kJ/mol of that top, ωB97M-V at 25 °C settles it for all methods. Every method's barrier is along the path that is lowest by ωB97M-V, which needn't be its own lowest. Rates are Eyring's, with no tunnelling or recrossing. The continuum is that of pure water at 25 °C at every temperature, which is a rough stand-in for a hot or concentrated bath, and its own entropy is counted in the energy. Bringing molecules together costs a gas's entropy here, so a barrier from the separate reactants probably grows too fast with temperature, by roughly 15 kJ/mol in 100 K, and these rates give no reliable activation energy."}, "known_errors": "These calculations missed their check against measurements, in every method. On 31 measured rates of molecules in water, ωB97M-V's barriers are 13 kJ/mol (17%) off on average, which is over a hundredfold in rate. It orders 49 of 53 clearly different pairs of molecules' rates rightly, but its differences are about as far off as the measured ones are large. Against 19 etch rates of Si, Ge and their compounds, each taken as one site's barrier, it's 27 kJ/mol (30%) off, and orders only 16 of 21 clear pairs rightly, so it doesn't predict selectivities. Its 22 activation energies are 30 kJ/mol (51%) too low on average. No molecule tested an oxidation, fluoride's attack on Si, or any bond of Si or Ge but Si–O, and nothing tested HfO₂, ZrO₂, a low-k film or any III–V compound but AlN. For metals, ωB97M-V's barriers are 15 kJ/mol (29%) too low on average for eight exchanges on dissolved Al and Ga. Against nine etch rates of metals' oxides they are 44 (54%) too low, and order only 8 of 14 clear pairs rightly. In our own tests, three new searches in place of the one, with an earlier and less thorough way of following them up, moved 102 barriers by 4 kJ/mol (6%) on average, 13 of them by over 10, and by at most 26. Converging and vibrating the structures again in a triple-zeta basis on every atom moved 21 smaller cases' barriers by 1.2 kJ/mol (1.4%) on average, and by at most 4. The forces leave out the grid's response. Adding it, on a finer grid, moved 34 structures' free energies by 0.3 kJ/mol on average (0.4% of a typical barrier), and by at most 3.", "separate_reactants": {"about": "The zero of every level is the cluster alone at 1 mol/L, and the etchant together with its waters at 1 mol/L, each in the continuum. The cluster's form has NH₂(Al)(Al) and OH(Al) in place of the named form's NH(Al)(Al) and OH₂(Al), since none was found that is clearly lower by ωB97M-V. Its metal has taken up no more water there, so the other levels include any that it then binds.", "cluster": {"centre": "Al6", "centre's_charge": 1.55, "centre's_neighbours": [{"atoms": "Al6–N5", "group": "NH₂(Al), which leaves", "length_ang": 1.929, "bond_order": 0.43, "charge": -1.07, "hydrogen_bonds_accepted": 0}, {"atoms": "Al6–O7", "group": "OH", "length_ang": 1.746, "bond_order": 0.65, "charge": -0.99, "hydrogen_bonds_accepted": 0, "angle_from_the_leaving_atom": 110}, {"atoms": "Al6–O8", "group": "OH", "length_ang": 1.745, "bond_order": 0.66, "charge": -0.99, "hydrogen_bonds_accepted": 0, "angle_from_the_leaving_atom": 112}, {"atoms": "Al6–O9", "group": "OH", "length_ang": 1.787, "bond_order": 0.53, "charge": -0.9, "hydrogen_bonds_accepted": 1, "angle_from_the_leaving_atom": 99}], "highest_filled_eV": -10.821, "lowest_empty_eV": 0.446}, "etchant_with_its_waters": {"molecules": "C₂H₄O₂ + 3 H₂O", "highest_filled_eV": -10.681}}, "mechanism": "binding first: the metal takes a new group, beside its waters or in place of one, and the bond breaks afterwards", "lowest_path_found": [{"point": "the reactants' complex", "molecules": "Al₂H₁₄NO₈⁺ + C₂H₃O₂⁻ + H₂O", "free_energy_at_25_C_kJ_per_mol": {"ωB97M-V": -19.8, "PBE0-D3(BJ)": -14.1, "r²SCAN-D4": -26.8, "LC-ωPBE-D3(BJ)": -15.9, "ωB97M-V in C-PCM": -22.3}, "energy_without_thermal_terms_by_ωB97M-V_kJ_per_mol": -105.5, "centre": "Al6", "centre's_charge": 1.53, "centre's_neighbours": [{"atoms": "Al6–N5", "group": "NH₂(Al), which leaves", "length_ang": 1.892, "bond_order": 0.48, "charge": -1.04, "hydrogen_bonds_accepted": 0}, {"atoms": "Al6–O7", "group": "OH", "length_ang": 1.78, "bond_order": 0.54, "charge": -0.91, "hydrogen_bonds_accepted": 2, "angle_from_the_leaving_atom": 100}, {"atoms": "Al6–O8", "group": "OH", "length_ang": 1.748, "bond_order": 0.67, "charge": -0.98, "hydrogen_bonds_accepted": 0, "angle_from_the_leaving_atom": 117}, {"atoms": "Al6–O9", "group": "OH", "length_ang": 1.767, "bond_order": 0.58, "charge": -0.94, "hydrogen_bonds_accepted": 1, "angle_from_the_leaving_atom": 100}], "imaginary_modes_counted_as_real_per_cm": ["34i"]}, {"point": "saddle 1", "what": "Between the two ends of its descents, Al6–O13 forms and H26 moves from O10 to O7.", "unstable_mode_per_cm": "400i", "that_mode_mostly_changes": ["O7–H26", "O10–H26"], "free_energy_at_25_C_kJ_per_mol": {"ωB97M-V": -2.0, "PBE0-D3(BJ)": -0.7, "r²SCAN-D4": -14.3, "LC-ωPBE-D3(BJ)": -0.6, "ωB97M-V in C-PCM": -8.3}, "energy_without_thermal_terms_by_ωB97M-V_kJ_per_mol": -78.8, "centre": "Al6", "centre's_charge": 1.45, "centre's_neighbours": [{"atoms": "Al6–N5", "group": "NH₂(Al), which leaves", "length_ang": 1.992, "bond_order": 0.41, "charge": -1.04, "hydrogen_bonds_accepted": 0}, {"atoms": "Al6–O7", "group": "OH", "length_ang": 1.824, "bond_order": 0.46, "charge": -0.84, "hydrogen_bonds_accepted": 2, "angle_from_the_leaving_atom": 97}, {"atoms": "Al6–O8", "group": "OH", "length_ang": 1.79, "bond_order": 0.56, "charge": -0.93, "hydrogen_bonds_accepted": 1, "angle_from_the_leaving_atom": 94}, {"atoms": "Al6–O9", "group": "OH", "length_ang": 1.771, "bond_order": 0.62, "charge": -0.99, "hydrogen_bonds_accepted": 0, "angle_from_the_leaving_atom": 94}, {"atoms": "Al6–O13", "group": "O(C)", "length_ang": 2.141, "bond_order": 0.3, "charge": -0.58, "hydrogen_bonds_accepted": 0, "angle_from_the_leaving_atom": 179}], "other_changing_bonds": [{"atoms": "O7–H26", "length_ang": 1.278, "bond_order": 0.34}, {"atoms": "O10–H26", "length_ang": 1.142, "bond_order": 0.48}]}, {"point": "intermediate 1", "what": "an intermediate with the bond whole, and a new group other than water on the metal", "molecules": "Al₂C₂H₁₅NO₉ + 2 H₂O", "free_energy_at_25_C_kJ_per_mol": {"ωB97M-V": -29.5, "PBE0-D3(BJ)": -20.9, "r²SCAN-D4": -34.4, "LC-ωPBE-D3(BJ)": -25.9, "ωB97M-V in C-PCM": -37.5}, "energy_without_thermal_terms_by_ωB97M-V_kJ_per_mol": -114.2, "centre": "Al6", "centre's_charge": 1.43, "centre's_neighbours": [{"atoms": "Al6–N5", "group": "NH₂(Al), which leaves", "length_ang": 1.986, "bond_order": 0.41, "charge": -1.04, "hydrogen_bonds_accepted": 0}, {"atoms": "Al6–O7", "group": "OH", "length_ang": 1.822, "bond_order": 0.53, "charge": -0.95, "hydrogen_bonds_accepted": 1, "angle_from_the_leaving_atom": 92}, {"atoms": "Al6–O8", "group": "OH₂", "length_ang": 1.991, "bond_order": 0.34, "charge": -0.72, "hydrogen_bonds_accepted": 0, "angle_from_the_leaving_atom": 90}, {"atoms": "Al6–O9", "group": "OH₂", "length_ang": 1.962, "bond_order": 0.35, "charge": -0.73, "hydrogen_bonds_accepted": 0, "angle_from_the_leaving_atom": 92}, {"atoms": "Al6–O13", "group": "O(C)", "length_ang": 1.903, "bond_order": 0.4, "charge": -0.64, "hydrogen_bonds_accepted": 0, "angle_from_the_leaving_atom": 90}, {"atoms": "Al6–O16", "group": "OH₂", "length_ang": 1.986, "bond_order": 0.34, "charge": -0.72, "hydrogen_bonds_accepted": 0, "angle_from_the_leaving_atom": 177}]}, {"point": "held point 1", "what": "No lower saddle was found for this part, in which Al6–N5 breaks. In its place this is the structure relaxed with N5–Al6 held apart, from which DFT falls to the bonded side when it's let go.", "force_left_on_that_bond_eV_per_ang": 0.04, "free_energy_at_25_C_kJ_per_mol": {"ωB97M-V": 19.0, "PBE0-D3(BJ)": 27.4, "r²SCAN-D4": 14.3, "LC-ωPBE-D3(BJ)": 27.5, "ωB97M-V in C-PCM": 14.6}, "energy_without_thermal_terms_by_ωB97M-V_kJ_per_mol": -55.6, "centre": "Al6", "centre's_charge": 1.51, "centre's_neighbours": [{"atoms": "Al6–N5", "group": "NH₂(Al), which leaves", "length_ang": 3.519, "bond_order": 0.05, "charge": -1.09, "hydrogen_bonds_accepted": 0}, {"atoms": "Al6–O7", "group": "OH", "length_ang": 1.785, "bond_order": 0.52, "charge": -0.88, "hydrogen_bonds_accepted": 2, "angle_from_the_leaving_atom": 76}, {"atoms": "Al6–O8", "group": "OH", "length_ang": 1.743, "bond_order": 0.66, "charge": -0.99, "hydrogen_bonds_accepted": 0, "angle_from_the_leaving_atom": 77}, {"atoms": "Al6–O9", "group": "OH", "length_ang": 1.771, "bond_order": 0.56, "charge": -0.91, "hydrogen_bonds_accepted": 1, "angle_from_the_leaving_atom": 70}, {"atoms": "Al6–O13", "group": "O(C)", "length_ang": 1.81, "bond_order": 0.48, "charge": -0.69, "hydrogen_bonds_accepted": 0, "angle_from_the_leaving_atom": 177}]}, {"point": "the products' complex", "molecules": "AlC₂H₉O₆ + AlH₈NO₄ + H₂O", "free_energy_at_25_C_kJ_per_mol": {"ωB97M-V": -73.4, "PBE0-D3(BJ)": -66.8, "r²SCAN-D4": -85.6, "LC-ωPBE-D3(BJ)": -67.7, "ωB97M-V in C-PCM": -80.4}, "energy_without_thermal_terms_by_ωB97M-V_kJ_per_mol": -162.7, "centre": "Al6", "centre's_charge": 1.48, "centre's_neighbours": [{"atoms": "Al6–N5", "group": "NH₃(Al), which leaves", "length_ang": 5.829, "bond_order": 0, "charge": -0.8, "hydrogen_bonds_accepted": 0}, {"atoms": "Al6–O7", "group": "OH₂", "length_ang": 1.857, "bond_order": 0.42, "charge": -0.77, "hydrogen_bonds_accepted": 0}, {"atoms": "Al6–O8", "group": "OH", "length_ang": 1.762, "bond_order": 0.64, "charge": -0.99, "hydrogen_bonds_accepted": 0}, {"atoms": "Al6–O9", "group": "OH", "length_ang": 1.789, "bond_order": 0.55, "charge": -0.94, "hydrogen_bonds_accepted": 1}, {"atoms": "Al6–O13", "group": "O(C)", "length_ang": 1.93, "bond_order": 0.4, "charge": -0.64, "hydrogen_bonds_accepted": 0}, {"atoms": "Al6–O15", "group": "OH₂", "length_ang": 1.974, "bond_order": 0.34, "charge": -0.73, "hydrogen_bonds_accepted": 0}], "imaginary_modes_counted_as_real_per_cm": ["26i"]}], "barrier": {"at_25_C_kJ_per_mol": {"ωB97M-V": 48.5, "PBE0-D3(BJ)": 48.3, "r²SCAN-D4": 48.7, "LC-ωPBE-D3(BJ)": 53.3, "ωB97M-V in C-PCM": 52.1}, "range_over_the_methods_kJ_per_mol": 5.0, "that_range_as_percent_of_ωB97M-V's_barrier": 10, "by_ωB97M-V_it_runs": "from intermediate 1 to held point 1", "its_parts_by_ωB97M-V_kJ_per_mol": {"energy_in_a_vacuum": 70.4, "the_continuum": -11.8, "zero_point_energy": -7.5, "thermal_enthalpy": 1.5, "minus_T_times_entropy": -4.1}, "the_same_rise_by_the_structures'_B3LYP-D4_kJ_per_mol": 48.5}, "rates": [{"celsius": 25, "barrier_by_ωB97M-V_kJ_per_mol": 48.5, "log10_of_the_rate_per_second_with_1_mol_per_L_of_etchant": {"ωB97M-V": 4.3, "PBE0-D3(BJ)": 4.3, "r²SCAN-D4": 4.3, "LC-ωPBE-D3(BJ)": 3.4, "ωB97M-V in C-PCM": 3.7}}, {"celsius": 80, "barrier_by_ωB97M-V_kJ_per_mol": 48.0, "log10_of_the_rate_per_second_with_1_mol_per_L_of_etchant": {"ωB97M-V": 5.8, "PBE0-D3(BJ)": 5.8, "r²SCAN-D4": 5.7, "LC-ωPBE-D3(BJ)": 5.1, "ωB97M-V in C-PCM": 5.2}}], "net_reaction": {"about": "That bond's reaction with the neutral reagent, between separate molecules in the continuum with no explicit water, each at 1 mol/L but for water, which is pure. The form of [OH][Al]([OH])(<-[OH2])[NH][Al]([OH])([OH])<-[OH2] that is used has NH₂(Al)(Al) and OH(Al) in place of the named form's NH(Al)(Al) and OH₂(Al), since none was found that is clearly lower by ωB97M-V. The form of [NH2][Al]([OH])([OH])<-[OH2] that is used has NH₃(Al) and OH(Al) in place of the named form's NH₂(Al) and OH₂(Al), since none was found that is clearly lower by ωB97M-V. Against eight measured equilibria, ωB97M-V's net reactions are 28 kJ/mol (109%) too favourable for the four in which HF replaces a borate's OH, and 6 (47%) off on average for the rest.", "smiles": "CC(=O)O + [OH][Al]([OH])(<-[OH2])[NH][Al]([OH])([OH])<-[OH2] >> CC(=O)[O][Al]([OH])([OH])<-[OH2] + [NH2][Al]([OH])([OH])<-[OH2]", "free_energy_at_25_C_kJ_per_mol": {"ωB97M-V": -44.5, "PBE0-D3(BJ)": -40.1, "r²SCAN-D4": -44.0, "LC-ωPBE-D3(BJ)": -40.6, "CCSD(T)": -45.8, "ωB97M-V in C-PCM": -44.2}, "energy_without_thermal_terms_by_ωB97M-V_kJ_per_mol": -41.4}, "starts_in_the_search": 9779, "doubts": ["Some of these results are doubtful; see the notes after them."], "series": ["M(OH)₂(H₂O)–NHM(OH)₂(H₂O), in which what changes is the element M", "Al(OH)₂(H₂O)–NHAl(OH)₂(H₂O) with each etchant"], "structures_ang": {"the separate cluster": ["O 1.614 1.136 1.628", "Al 1.517 0.508 0.015", "O 2.827 0.975 -1.020", "O 1.413 -1.341 0.063", "N -0.236 0.937 -0.591", "Al -1.730 -0.054 0.120", "O -2.126 0.526 1.719", "O -3.175 0.139 -0.840", "O -1.031 -1.698 0.063", "H 2.448 1.080 2.113", "H 1.915 -1.864 -0.584", "H -0.255 0.839 -1.614", "H 0.401 -1.661 0.070", "H -0.409 1.936 -0.425", "H -1.412 0.585 2.367", "H -3.188 -0.247 -1.725", "H -1.440 -2.419 0.561", "H 2.867 0.623 -1.920"], "the reactants' complex": ["O -1.172 -2.617 2.461", "Al -1.375 -0.241 -0.480", "O -0.067 0.555 -1.720", "O -1.974 1.625 -0.065", "N -0.534 -2.023 -0.840", "Al 1.293 -2.310 -0.439", "O 1.263 -2.063 1.324", "O 1.988 -3.836 -0.930", "O 2.019 -0.993 -1.367", "O 0.086 3.114 -0.749", "C 1.029 3.204 0.109", "C 1.905 4.437 0.052", "O 1.255 2.322 0.981", "O -2.734 -0.410 -1.657", "O -0.169 0.144 1.004", "O -2.539 -0.969 0.920", "H -0.244 -2.480 2.141", "H 0.098 1.509 -1.520", "H -2.730 1.875 -0.619", "H -1.249 2.299 -0.255", "H -1.106 -2.736 -0.378", "H 2.069 -2.141 1.851", "H 1.776 -4.621 -0.407", "H 2.939 -0.726 -1.247", "H -0.692 -2.191 -1.838", "H 0.825 0.089 -1.656", "H 1.281 5.330 0.217", "H 2.341 4.528 -0.955", "H 2.705 4.404 0.802", "H -1.159 -2.375 3.400", "H -2.547 -0.083 -2.546", "H 0.379 0.997 0.968", "H 0.442 -0.586 1.286", "H -3.322 -1.435 0.585", "H -2.081 -1.593 1.567"], "saddle 1": ["O -2.141 3.801 0.605", "Al -1.209 2.299 0.586", "O 0.139 1.904 1.693", "O 0.114 3.270 -0.535", "N -1.488 0.971 -0.763", "Al -0.324 -0.632 -0.966", "O 1.037 -0.045 0.097", "O -1.526 -1.737 -0.232", "O -0.142 -0.424 -2.715", "O 2.405 -1.992 0.412", "C 1.882 -2.747 -0.498", "C 2.510 -4.092 -0.708", "O 0.895 -2.379 -1.177", "O 2.252 1.929 -1.331", "O -2.566 1.399 1.745", "O -2.060 -1.097 2.266", "H -3.017 3.767 1.010", "H -0.123 1.525 2.542", "H 0.947 2.810 -0.857", "H -0.245 3.762 -1.290", "H -1.450 1.438 -1.673", "H 0.804 0.614 0.807", "H -1.279 -2.671 -0.257", "H 0.418 -1.077 -3.155", "H -2.448 0.619 -0.699", "H 1.821 -1.011 0.389", "H 3.575 -3.963 -0.955", "H 2.001 -4.644 -1.507", "H 2.459 -4.663 0.233", "H 1.964 1.114 -0.847", "H 3.062 2.221 -0.886", "H -2.819 1.870 2.555", "H -2.376 0.440 2.012", "H -1.834 -1.391 1.330", "H -1.238 -1.189 2.771"], "intermediate 1": ["O 1.610 -1.144 -1.895", "Al 2.035 -1.141 -0.178", "O 3.766 -1.364 0.060", "O 1.244 -2.366 0.841", "N 1.390 0.504 0.508", "Al -0.537 0.653 0.965", "O -0.223 1.945 2.211", "O -0.337 -0.863 2.241", "O -0.856 1.921 -0.498", "O -3.067 -1.311 -0.074", "C -1.940 -1.437 -0.612", "C -1.706 -2.481 -1.671", "O -0.935 -0.699 -0.315", "O 0.190 4.117 0.738", "O 0.289 1.041 -2.730", "O -2.478 0.705 1.382", "H 2.253 -1.515 -2.513", "H 4.364 -0.880 -0.525", "H 1.799 -3.056 1.229", "H 0.047 -0.622 3.099", "H 1.634 1.259 -0.140", "H -0.949 2.163 2.810", "H 0.270 -1.567 1.832", "H 1.909 0.731 1.362", "H -0.489 2.816 -0.292", "H -0.357 0.765 -3.397", "H -1.427 -1.980 -2.611", "H -0.855 -3.114 -1.377", "H -2.599 -3.098 -1.831", "H 0.126 3.382 1.416", "H 1.138 4.241 0.582", "H -0.463 1.629 -1.374", "H 0.773 0.207 -2.468", "H -2.716 0.639 2.320", "H -2.905 -0.082 0.906"], "held point 1": ["O -1.742 0.755 0.064", "Al -1.193 1.982 1.398", "O -2.586 2.600 2.286", "O -0.867 0.460 2.618", "N 0.574 2.386 1.487", "Al 1.515 -0.527 -0.247", "O 0.357 0.272 -1.345", "O 3.018 0.348 -0.136", "O 0.858 -0.951 1.342", "O -0.027 -3.099 -0.978", "C 1.168 -3.087 -1.305", "C 1.809 -4.243 -2.025", "O 1.962 -2.082 -1.059", "O -2.080 -1.854 0.480", "O -1.435 3.404 0.038", "O 0.226 2.918 -1.954", "H -1.975 -0.182 0.325", "H -2.824 2.140 3.100", "H -1.627 -0.099 2.841", "H -0.178 -0.150 2.166", "H 1.015 3.177 1.026", "H -0.982 0.608 -0.594", "H 2.982 1.227 0.264", "H 0.573 -1.872 1.430", "H 1.224 1.980 2.154", "H 0.151 -0.211 -2.159", "H 2.204 -3.894 -2.992", "H 1.092 -5.057 -2.187", "H 2.666 -4.608 -1.437", "H -2.868 -2.244 0.071", "H -1.319 -2.228 -0.021", "H -0.826 3.298 -0.758", "H -2.333 3.519 -0.311", "H 0.388 1.958 -1.761", "H 1.080 3.355 -1.819"], "the products' complex": ["O -1.381 0.619 1.567", "Al -1.142 2.228 0.785", "O 0.575 2.780 0.766", "O -2.509 3.113 0.076", "N -1.524 3.227 2.551", "Al 1.845 -0.828 0.063", "O 0.272 -1.190 0.981", "O 3.372 -1.536 0.585", "O 1.631 0.297 -1.312", "O -0.598 -2.921 -0.775", "C 0.511 -3.062 -1.354", "C 0.674 -4.082 -2.451", "O 1.549 -2.377 -1.050", "O -2.302 -0.802 -1.513", "O 2.049 0.730 1.258", "O -0.762 1.329 -0.914", "H -0.390 -0.432 1.255", "H -2.533 -0.889 -2.450", "H -2.667 2.946 -0.862", "H 3.905 -1.062 1.236", "H -0.902 2.963 3.321", "H -0.250 -1.864 0.457", "H 2.957 1.044 1.383", "H -1.434 4.241 2.442", "H -1.614 0.593 2.505", "H 1.484 1.565 1.061", "H 1.093 -3.597 -3.346", "H 1.399 -4.844 -2.124", "H -0.280 -4.564 -2.694", "H 0.828 3.470 1.393", "H -1.740 -1.582 -1.315", "H 1.558 -0.137 -2.173", "H -2.479 3.064 2.882", "H -1.366 0.577 -1.157", "H 0.171 0.986 -1.077"]}, "notes_on_the_results": {"doubts": ["The highest point of the climb is held point 1, and no saddle, so the barrier is only a rough one."]}, "run_times": ["search by a learned potential (OrbMol-v2) plus a model of solvation (35 atoms): 717 s on 32 vCPUs (AMD EPYC).", "convergence of saddles, with the descents to their ends, by B3LYP-D4 in C-PCM water, in PySCF, 4 runs (35 atoms): 477 to 1,256 s each on 16 vCPUs (AMD EPYC, Intel Xeon).", "relaxation of the lowest candidates by B3LYP-D4 in C-PCM water, in PySCF, 6 runs (35 atoms): 483 to 750 s each on 16 vCPUs (AMD EPYC, Intel Xeon).", "search by a learned potential (OrbMol-v2) plus a model of solvation, 12 runs (11 to 35 atoms): 48 to 1,738 s each on 16 vCPUs (AMD EPYC, Intel Xeon).", "vibrations by B3LYP-D4 in C-PCM water, in PySCF, 7 runs (35 atoms): 1,252 to 2,038 s each on 32 vCPUs (AMD EPYC, Intel Xeon).", "def2-TZVPD single points in PySCF, in four functionals in SMD water, and in ωB97M-V also in C-PCM and a vacuum, 11 runs (35 atoms): 1,014 to 1,806 s each on 8 vCPUs (AMD EPYC, Intel Xeon).", "relaxed scan of a bond by B3LYP-D4 in C-PCM water, in PySCF (35 atoms): 750 s on 16 vCPUs (Intel Xeon).", "relaxation of the lowest candidates by B3LYP-D4 in C-PCM water, in PySCF (18 atoms): 235 s on 8 vCPUs (Intel Xeon).", "vibrations by B3LYP-D4 in C-PCM water, in PySCF, 3 runs (15 to 18 atoms): 131 to 231 s each on 16 vCPUs (AMD EPYC).", "relaxation of the lowest candidates by B3LYP-D4 in C-PCM water, in PySCF, 4 runs (8 to 17 atoms): 30 to 272 s each on 4 vCPUs (AMD EPYC).", "search by a learned potential (OrbMol-v2) plus a model of solvation (8 atoms): 22 s on 4 vCPUs (AMD EPYC).", "vibrations by B3LYP-D4 in C-PCM water, in PySCF, 2 runs (8 to 11 atoms): 50 to 144 s each on 4 vCPUs (AMD EPYC, Intel Xeon).", "def2-TZVPD single points in PySCF, in four functionals in SMD water, and in ωB97M-V also in C-PCM and a vacuum, 5 runs (8 to 18 atoms): 44 to 391 s each on 4 vCPUs (AMD EPYC, Intel Xeon)."]}